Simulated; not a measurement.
{"material": "an amorphous solid of 38.7% Si₃N₄, 61.3% AlN by moles", "nominal_atomic_percent": {"Al": 15.57, "N": 54.92, "Si": 29.51}, "how_its_cells_were_made": "The learned potential PET-MAD-S 1.6 cooled 6 melts of about 102 atoms (starting temperature 3800 to 4300 K) at 83 to 94 K/ps, with its pressure corrected to DFT's, to 45% of their starting temperature, and then to 300 K in a few ps. VASP, in r²SCAN+rVV10 without spin, then relaxed each glass's atoms and volume at 0 K. Springs kept the hot anions from pairing. So fast a quench leaves more disorder than a real glass has, and the composition may really crystallise or unmix.", "cell": "Number 5 of 6. One cell's values scatter about the glass's.", "atoms_in_the_cell": {"Al": 16, "N": 56, "Si": 30}, "structure": {"method": "A learned potential's quench, last relaxed in r²SCAN+rVV10 by our DFT code.", "cubic_cell_side_angstrom": 10.342, "positions_angstrom": {"Al": [[4.37, 8.83, 1.8], [9.63, 8.66, 7.1], [6.39, 8.08, 9.79], [0.29, 9.68, 4.5], [6.33, 0.06, 0.79], [9.95, 3.25, 5.06], [1.32, 8.69, 2.27], [4.31, 2.5, 8.3], [7.8, 0.08, 4.94], [4.58, 4.84, 7.04], [4.39, 1.07, 3.54], [3.12, 5.48, 4.39], [8.62, 5.14, 9.27], [4.83, 0.19, 6.34], [4.12, 9.73, 9.2], [8.91, 9.92, 10.11]], "N": [[0.73, 6.45, 1.99], [2.39, 4.81, 2.84], [3.24, 1.88, 2.37], [7.58, 4.01, 10.28], [2.52, 5.29, 0.1], [6.64, 0.14, 6.35], [4.35, 9.63, 3.48], [3.79, 8.87, 6.27], [6.56, 1.91, 0.85], [8.1, 9.78, 1.53], [0.04, 2.48, 6.84], [7.17, 9.84, 9.39], [2.87, 7.83, 1.58], [8.42, 6.87, 1.99], [7.62, 1.99, 8.34], [6.07, 8.37, 1.29], [9.71, 4.74, 3.78], [5.77, 6.42, 6.63], [0.3, 10.17, 2.77], [4.34, 10.33, 0.61], [3.38, 6.26, 7.32], [7.4, 8.82, 4.03], [3.9, 1.54, 5.33], [9.45, 10.16, 5.89], [10.09, 10.09, 8.48], [8.5, 1.34, 3.57], [7.41, 3.98, 2.74], [0.75, 3.21, 1.84], [2.4, 9.34, 8.72], [1.6, 0.34, 6.34], [4.97, 8.19, 8.74], [5.66, 3.16, 6.84], [1.58, 5.81, 5.33], [8.22, 7.57, 6.76], [4.29, 6.94, 4.27], [7.97, 4.75, 7.59], [5.29, 4.7, 0.95], [0.06, 8.67, 0.35], [4.89, 0.73, 8.16], [4.86, 4.51, 8.84], [5.87, 2.13, 3.94], [1.88, 8.48, 4.2], [4.6, 4.55, 5.01], [7.27, 6.15, 4.43], [1.06, 7.88, 6.8], [2.71, 2.9, 7.27], [0.99, 5.07, 7.91], [7.1, 6.44, 9.24], [8.08, 3.06, 5.44], [1.45, 2.69, 4.54], [3.62, 2.61, 10.06], [9.26, 1.46, 0.51], [10.0, 5.92, 10.04], [9.77, 7.8, 4.54], [0.62, 3.3, 9.49], [1.58, 0.83, 0.26]], "Si": [[5.08, 2.88, 5.25], [9.85, 7.07, 0.94], [7.42, 3.23, 7.01], [2.21, 9.22, 7.05], [0.58, 4.83, 2.64], [1.07, 9.75, 9.67], [7.49, 2.65, 3.89], [10.33, 0.79, 7.0], [6.52, 3.55, 1.39], [3.62, 8.5, 4.47], [4.5, 7.49, 7.33], [8.24, 5.44, 3.17], [7.31, 6.32, 7.44], [8.15, 7.6, 4.98], [6.67, 0.52, 8.02], [3.9, 4.24, 10.28], [7.47, 8.38, 2.34], [9.19, 0.56, 2.25], [1.13, 3.34, 7.83], [2.31, 1.92, 5.86], [1.77, 6.21, 6.98], [2.08, 2.93, 2.94], [6.17, 5.03, 9.78], [0.91, 7.3, 5.0], [0.51, 2.21, 0.45], [3.23, 1.33, 0.74], [1.02, 5.0, 9.62], [5.61, 6.06, 4.89], [2.4, 6.22, 1.54], [7.82, 2.27, 10.05]]}}, "density": {"method": "The volume that VASP's r²SCAN+rVV10 gave after the learned potential's quench.", "known_error": "It was 4% from the measured density (root mean square) in 45 oxide glasses and dense films.", "g_per_cm3": 3.09}, "thermal_conductivity": {"method": "Calculated by the harmonic theory of Allen and Feldman, in r²SCAN+rVV10 without spin, by our plane-wave PAW DFT code. That relaxed the cell's atoms again at its volume, to 0.003 eV/Å, and found its force constants by perturbation theory, at 500 eV and Γ. They were interpolated to 4×4×4 wavevectors, with the long-ranged forces of the Born charges. A mode's diffusivity sums its couplings to the others by the heat flux, and we gave that sum's delta function a Gaussian's standard deviation of 1.7 meV, which is four spacings of the lower half of the modes. The modes have Bose–Einstein statistics, and the structure is frozen at every temperature. Anharmonicity, the long free paths of sound waves, any electrons' heat and a film's interfaces are left out.", "known_error": "It usually reads low, and it failed its check on films. For about 55 bulk oxide glasses at room temperature, it gave a median 0.8 of the measured value, and 0.65 to 1.1 for eight in ten. About a quarter of those were measured as diffusivities, which we multiplied by our own heat capacities. For 19 oxide and nitride films the median was 0.8 too, but that range was 0.5 to 1.6, and it predicted the changes between one laboratory's films no better than assuming none. In–Zn and In–Ga–Zn oxides read 0.45 to 0.75, and no oxide of Hf or Zr could be checked. Other temperatures are nearly unchecked, and the cold values can be much lower still, as Si₃N₄'s was at 100 K.", "cautions": ["Some of these results are doubtful; see the notes after them."], "at_300_k_w_per_m_k": 1.48, "along_x_y_and_z_at_300_k_w_per_m_k": [1.46, 1.5, 1.47], "by_temperature_w_per_m_k": {"100 K": 0.516, "150 K": 0.859, "200 K": 1.13, "250 K": 1.33, "300 K": 1.48, "400 K": 1.68, "500 K": 1.79, "600 K": 1.87}, "notes_on_the_results": {"cautions": ["In this cell, halving or doubling the Gaussian changes the value at 100 K by 15%."]}}, "dielectric_response": {"method": "Perturbation theory in r²SCAN+rVV10 by our DFT code, on a shifted 2×2×2 mesh, with the ions' part from the harmonic modes at Γ. One soft mode can dominate that part in a cell.", "known_error": "These weren't themselves checked against measurements. In 356 oxide cells both constants were a median 2% above those of a method in VASP, whose static constant erred by about 25% against measured oxides. That one was 1.6 to 1.8 times too high for five of nine films with much La or Zr, and only 0.4 to 0.6 of the four highest measured constants, those of Nb₂O₅, SrTa₂O₆, LaLuO₃ and a bismuth borate.", "electronic_dielectric_constant": 4.21, "static_dielectric_constant": 10.3, "mean_born_charges_e": {"Al": 2.8, "N": -2.51, "Si": 3.19}}, "run_times": ["r²SCAN+rVV10 relaxation, perturbation theory with a field and Allen–Feldman sums in our DFT code (102 atoms): 305 s on 16 vCPUs (AMD EPYC)."]}